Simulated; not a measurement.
{"property": "hyperfine couplings of a paramagnetic defect, as ESR and ENDOR would see them", "host": "α-Al₂O₃", "formula": "Al2O3", "defect": "N on a site of O next to an interstitial H", "symbol": "N_O–H_i", "charge": 1, "spin_S": "1/2", "method": "Every coupling is calculated by DFT, and not measured, in the plane-wave PAW program VASP 6.6.1 (a patched build), with the tensors as in Szász, Hornos, Marsman and Gali (Phys. Rev. B 88, 075202). Each is under its method's name: the screened hybrid HSE06; DD-PBE0, an unscreened hybrid with a share of 1/ε∞ = 0.322 of exact exchange (with ε∞ from r²SCAN in our DFT code); the meta-GGA r²SCAN; or the GGA PBEsol. With less exact exchange a trapped carrier tends to spread further. The cell has 190 sites, on r²SCAN's lattice from our DFT code, with the Γ point alone, a cutoff of 400 eV and the PAW files Al_GW, H, N and O. The starting structure and the spin came from an earlier search over sites, shapes and spins, in r²SCAN and HSE06 in our DFT code. HSE06 relaxed it at that spin, aiming at forces under 0.05 eV/Å. Each method was then made self-consistent at that one structure and spin, from HSE06's orbitals. The contact term includes VASP's perturbative term for the core's polarisation at N and O, which VASP finds with a GGA's potential in every method. It leaves out the frozen core's polarisation at Al. The calculation is scalar-relativistic, with no spin–orbit coupling, and so has no g shift and no orbital term. It has no vibrations either. Nuclear spins, moments and abundances are from EasySpin's table, after Stone (IAEA INDC(NDS)-0658 and 0650).", "lab_check": "For nuclei other than transition-metal guests' own, the method passed its check against 73 measured couplings of 45 centres: HSE06's median error in a coupling's size was 7%, with 65 within 30%. DD-PBE0's was 7%, r²SCAN's 10% and PBEsol's 19%. HSE06's median error in 16 measured quadrupole couplings' sizes was 8%, and 58 of 71 centres had the point group of their source's model. Signs weren't checked, and many of the measured values were read from abstracts or from others' tables. Another 8 measured centres have no finished calculation.", "known_error": "In tests in HSE06 on a few centres, the largest coupling of the atom with the most spin changed by up to 7% in a cell twice as large (5 centres, in SiC, AlN, Si₃N₄ and HfO₂), by up to 3% with a higher cutoff and finer grids (9 centres), and by under 1% when relaxed further (10). In the first two of those tests, weaker couplings changed by up to 11% and 6%. All of those were at the Γ point. For five more centres in smaller cells of InGaZnO₄, In₂O₃ and ZnO, three of them at a mean-value point, the higher cutoff and finer grids changed none by over 4%. In narrower gaps the spin reaches further, and the errors are larger: for Se⁺ in Si, in PBEsol, 512 sites on a mesh changed the nearest Si's coupling by about 20%, and a weaker one by over a factor of two. Each PAW file was tested on a few small radicals or free ions, against all-electron X2C in PySCF in the same functional, with the coupling's operator by our own code. Each isotope below has VASP's error in a for the worst test with s-like spin, and for the worst with pure p or d spin, whose a comes from polarisation alone, where there was such a test. Those errors are percentages of the all-electron HSE06 value, and a positive one lies on the side away from zero. With p or d spin, much of r²SCAN's and PBEsol's difference from HSE06 in a is this error in the core's treatment, so b and the atoms' spins compare the functionals more fairly. The field gradients weren't tested in that way. Quadrupole couplings of B, Zn, Ga, Ge and In may be somewhat off. Searching 61 defects again, with three times the random moves, found a lower state at 7 of their 183 stable charges (4%).", "definitions": "Couplings are for H = S·A·I, with the state's whole spin S, and include the sign of the isotope's magnetic moment. The isotropic part a is the contact term. The axial part b is half of the dipolar principal value of largest size, so an axial tensor has a + 2b along its axis and a − b across it. At g = 2, 28.0 MHz splits a line by 1 mT. Vzz is the electric field gradient's principal value of largest size, and η is |Vxx − Vyy|/|Vzz|. In the methods other than HSE06, b and Vzz are from the principal values whose axes lie nearest to HSE06's. An atom's spin is the net spin, in electrons, of all the space that is nearer to it than to any other atom, so a vacancy's is shared among its neighbours. The parts by angular momentum are those within its PAW sphere, which misses much of a diffuse orbital and can take in some of a neighbour's. Places are in Å from the defect's middle. They and the axes are in the Cartesian frame of the primitive cell below. A small v is a vacancy.", "notes": ["The quadrupole coupling of Al may be somewhat too small, through its PAW file."], "structure_in_HSE06": {"in_words": "One N lies on a 4-fold site of O, with 1 H at 1.03 Å and 4 Al at 1.93 to 2.22 Å. One H lies between the sites, with 1 N at 1.03 Å, 2 O at 1.84 to 2.09 Å and 2 Al at 2.06 to 2.15 Å. Those two atoms are 1.03 Å apart.", "atoms_as_element_x_y_z_spin": ["N -0.24 -0.24 0.39 0.66", "H 0.24 0.24 -0.39 0.03", "O 1.37 -0.32 -1.73 0.02", "Al 0.57 1.17 1.43 0.00", "Al -2.00 -0.35 -0.49 0.01", "O -1.16 0.94 -1.76 0.03", "Al 0.50 -1.81 -1.00 0.01", "Al 0.53 -1.70 1.82 0.01", "O 2.16 1.18 0.45 0.00", "Al 0.49 1.07 -2.63 0.00", "O -0.41 2.43 0.45 0.04", "O 1.88 -1.64 0.42 0.08"]}, "spin_on_all_atoms_by_element": {"HSE06": {"Al": 0.02, "H": 0.03, "N": 0.66, "O": 0.28}, "DD-PBE0": {"Al": 0.03, "H": 0.03, "N": 0.69, "O": 0.25}, "r²SCAN": {"Al": 0.02, "H": 0.03, "N": 0.61, "O": 0.34}, "PBEsol": {"Al": 0.03, "H": 0.03, "N": 0.51, "O": 0.43}}, "isotopes": {"¹⁴N": {"I": "1", "γ/2π_MHz/T": 3.078, "Q_barn": 0.02044, "natural_abundance_percent": 99.632, "tests_on_radicals": {"with s-like spin": {"all_electron_a_in_HSE06_MHz": 127, "VASP's_error_percent": {"HSE06": 2, "r²SCAN": 13, "PBEsol": 5}}, "with pure p spin": {"all_electron_a_in_HSE06_MHz": 26.2, "VASP's_error_percent": {"HSE06": 6, "r²SCAN": 67, "PBEsol": 22}}, "VASP's_error_in_b_in_HSE06_percent": 3}}, "¹H": {"I": "1/2", "γ/2π_MHz/T": 42.577, "natural_abundance_percent": 99.9885, "tests_on_radicals": {"with s-like spin": {"all_electron_a_in_HSE06_MHz": 1440, "VASP's_error_percent": {"HSE06": 0, "r²SCAN": 1, "PBEsol": 0}}}}, "¹⁷O": {"I": "5/2", "γ/2π_MHz/T": -5.774, "Q_barn": -0.0256, "natural_abundance_percent": 0.038, "tests_on_radicals": {"with s-like spin": {"all_electron_a_in_HSE06_MHz": -275, "VASP's_error_percent": {"HSE06": 3, "r²SCAN": 15, "PBEsol": 6}}, "with pure p spin": {"all_electron_a_in_HSE06_MHz": -58.8, "VASP's_error_percent": {"HSE06": 5, "r²SCAN": 69, "PBEsol": 19}}, "VASP's_error_in_b_in_HSE06_percent": 2}}, "²⁷Al": {"I": "5/2", "γ/2π_MHz/T": 11.103, "Q_barn": 0.1466, "natural_abundance_percent": 100.0, "tests_on_radicals": {"with s-like spin": {"all_electron_a_in_HSE06_MHz": 640, "VASP's_error_percent": {"HSE06": -1, "r²SCAN": -5, "PBEsol": 0}}, "with pure p spin": {"all_electron_a_in_HSE06_MHz": -118, "VASP's_error_percent": {"HSE06": 4, "r²SCAN": 11, "PBEsol": -4}}, "VASP's_error_in_b_in_HSE06_percent": 0}}}, "about_the_shells": "No symmetry was imposed on the runs. The approximate point group has those of the crystal's operations that keep the nearby atoms within 0.07 Å (0.2 Å in a flexible network, if its bonds match), and the main spins and their couplings within 15%, in HSE06 or on a mesh if one was run. Spins and tensors are averaged over it, since the supercell and its k-point often have less symmetry than the defect. Where they split like nuclei by more than that, the group found is too low. A shell is the nuclei of one element that lie about as far from the defect's middle and whose principal values match within about 5% of the largest, by symmetry or by chance. Its values are their mean, and its place, neighbours and axis are those of one of them. Only the defect's own atoms, those with the most spin and the most strongly coupled are given, and none that lies nearly as close to the defect's image in the next cell. The values are for one frozen structure, whose spin can be gathered on fewer atoms than ESR finds. A real centre that hops or tunnels between like distortions shows their average, and one on another of the host's sites may differ.", "approximate_point_group": "C1", "shells": [{"nucleus": "¹⁴N", "count": 1, "role": "the defect's own and the one with the most spin in HSE06", "place_Å": "-0.24 -0.24 0.39", "neighbours": "1 H at 1.03 Å and 4 Al at 1.93 to 2.22 Å", "spin_on_each_atom": {"HSE06": 0.659, "DD-PBE0": 0.687, "r²SCAN": 0.611, "PBEsol": 0.514}, "spin_in_its_sphere_in_HSE06": {"s": 0.016, "p": 0.477}, "isotropic_a_MHz": {"HSE06": 17.7, "DD-PBE0": 18.7, "r²SCAN": 36.8, "PBEsol": 12.1}, "core's_part_of_a_in_HSE06_MHz": -34.7, "axial_b_MHz": {"HSE06": 35.4, "DD-PBE0": 36.7, "r²SCAN": 33.5, "PBEsol": 27.4}, "principal_values_in_HSE06_MHz": [88.4, -17.7, -17.6], "axis_of_b_in_HSE06": "-0.67 0.74 0.08", "quadrupole_coupling_eQVzz/h_MHz": {"HSE06": 4.87, "DD-PBE0": 5.12, "r²SCAN": 4.34, "PBEsol": 3.5}, "η_in_HSE06": 0.72}, {"nucleus": "¹H", "count": 1, "role": "the defect's own", "place_Å": "0.24 0.24 -0.39", "from_the_nearest_atom_with_the_most_spin_Å": 1.03, "neighbours": "1 N at 1.03 Å", "spin_on_each_atom": {"HSE06": 0.032, "DD-PBE0": 0.034, "r²SCAN": 0.026, "PBEsol": 0.025}, "spin_in_its_sphere_in_HSE06": {"s": -0.01, "p": 0.005}, "isotropic_a_MHz": {"HSE06": -42.5, "DD-PBE0": -45.7, "r²SCAN": -40.7, "PBEsol": -29.3}, "axial_b_MHz": {"HSE06": 24.0, "DD-PBE0": 25.0, "r²SCAN": 22.5, "PBEsol": 19.0}, "principal_values_in_HSE06_MHz": [-84.2, -48.9, 5.44], "axis_of_b_in_HSE06": "-0.44 -0.50 0.74"}, {"nucleus": "¹⁷O", "count": 1, "place_Å": "1.88 -1.64 0.42", "from_the_nearest_atom_with_the_most_spin_Å": 2.55, "neighbours": "4 Al at 1.87 to 1.99 Å", "spin_on_each_atom": {"HSE06": 0.083, "DD-PBE0": 0.079, "r²SCAN": 0.086, "PBEsol": 0.091}, "spin_in_its_sphere_in_HSE06": {"s": 0.003, "p": 0.073}, "isotropic_a_MHz": {"HSE06": -19.0, "DD-PBE0": -20.9, "r²SCAN": -21.7, "PBEsol": -12.3}, "core's_part_of_a_in_HSE06_MHz": 11.9, "axial_b_MHz": {"HSE06": -14.6, "DD-PBE0": -14.1, "r²SCAN": -15.0, "PBEsol": -15.0}, "principal_values_in_HSE06_MHz": [-48.3, -4.4, -4.31], "axis_of_b_in_HSE06": "0.84 -0.53 -0.09", "quadrupole_coupling_eQVzz/h_MHz": {"HSE06": 2.74, "DD-PBE0": 2.73, "r²SCAN": 2.61, "PBEsol": 2.52}, "η_in_HSE06": 0.59}, {"nucleus": "¹⁷O", "count": 1, "place_Å": "-2.61 1.15 0.42", "from_the_nearest_atom_with_the_most_spin_Å": 2.74, "neighbours": "4 Al at 1.86 to 1.99 Å", "spin_on_each_atom": {"HSE06": 0.042, "DD-PBE0": 0.038, "r²SCAN": 0.049, "PBEsol": 0.056}, "spin_in_its_sphere_in_HSE06": {"s": 0.001, "p": 0.037}, "isotropic_a_MHz": {"HSE06": -6.66, "DD-PBE0": -7.52, "r²SCAN": -8.3, "PBEsol": -3.51}, "core's_part_of_a_in_HSE06_MHz": 6.13, "axial_b_MHz": {"HSE06": -7.63, "DD-PBE0": -7.08, "r²SCAN": -8.65, "PBEsol": -9.18}, "principal_values_in_HSE06_MHz": [-21.9, 1.01, 0.94], "axis_of_b_in_HSE06": "0.75 -0.63 0.21", "quadrupole_coupling_eQVzz/h_MHz": {"HSE06": 2.08, "DD-PBE0": 2.14, "r²SCAN": 1.87, "PBEsol": 1.72}, "η_in_HSE06": 0.61}, {"nucleus": "²⁷Al", "count": 1, "place_Å": "0.57 1.17 1.43", "from_the_nearest_atom_with_the_most_spin_Å": 1.93, "neighbours": "5 O at 1.83 to 1.94 Å, 1 N at 1.93 Å and 1 H at 2.06 Å", "spin_on_each_atom": {"HSE06": 0.0, "DD-PBE0": 0.0, "r²SCAN": -0.001, "PBEsol": 0.0}, "spin_in_its_sphere_in_HSE06": {"s": -0.002, "p": -0.001, "d": 0.001}, "isotropic_a_MHz": {"HSE06": -18.1, "DD-PBE0": -17.9, "r²SCAN": -18.8, "PBEsol": -15.6}, "axial_b_MHz": {"HSE06": 1.84, "DD-PBE0": 1.94, "r²SCAN": 1.49, "PBEsol": 1.32}, "principal_values_in_HSE06_MHz": [-20.1, -19.8, -14.4], "axis_of_b_in_HSE06": "0.43 0.72 0.55", "quadrupole_coupling_eQVzz/h_MHz": {"HSE06": -4.0, "DD-PBE0": -3.86, "r²SCAN": -4.22, "PBEsol": -4.76}, "η_in_HSE06": 0.34}, {"nucleus": "²⁷Al", "count": 1, "place_Å": "0.50 -1.81 -1.00", "from_the_nearest_atom_with_the_most_spin_Å": 2.22, "neighbours": "5 O at 1.78 to 1.99 Å and 1 N at 2.22 Å", "spin_on_each_atom": {"HSE06": 0.009, "DD-PBE0": 0.009, "r²SCAN": 0.007, "PBEsol": 0.008}, "spin_in_its_sphere_in_HSE06": {"s": -0.002, "p": 0.001, "d": 0.004}, "isotropic_a_MHz": {"HSE06": -17.4, "DD-PBE0": -18.2, "r²SCAN": -15.7, "PBEsol": -9.16}, "axial_b_MHz": {"HSE06": 2.52, "DD-PBE0": 2.66, "r²SCAN": 2.23, "PBEsol": 2.08}, "principal_values_in_HSE06_MHz": [-20.1, -19.8, -12.4], "axis_of_b_in_HSE06": "-0.37 0.75 0.55", "quadrupole_coupling_eQVzz/h_MHz": {"HSE06": 4.22, "DD-PBE0": 4.3, "r²SCAN": 3.96, "PBEsol": 3.9}, "η_in_HSE06": 0.5}, {"nucleus": "²⁷Al", "count": 1, "place_Å": "0.53 -1.70 1.82", "from_the_nearest_atom_with_the_most_spin_Å": 2.18, "neighbours": "5 O at 1.82 to 2.01 Å and 1 N at 2.18 Å", "spin_on_each_atom": {"HSE06": 0.005, "DD-PBE0": 0.005, "r²SCAN": 0.004, "PBEsol": 0.005}, "spin_in_its_sphere_in_HSE06": {"s": -0.002, "d": 0.003}, "isotropic_a_MHz": {"HSE06": -16.8, "DD-PBE0": -17.4, "r²SCAN": -14.9, "PBEsol": -10.0}, "axial_b_MHz": {"HSE06": 2.07, "DD-PBE0": 2.19, "r²SCAN": 1.74, "PBEsol": 1.58}, "principal_values_in_HSE06_MHz": [-19.0, -18.8, -12.7], "axis_of_b_in_HSE06": "-0.52 0.67 -0.53", "quadrupole_coupling_eQVzz/h_MHz": {"HSE06": 4.72, "DD-PBE0": 4.83, "r²SCAN": 4.4, "PBEsol": 4.26}, "η_in_HSE06": 0.62}, {"nucleus": "¹⁷O", "count": 1, "place_Å": "-0.41 2.43 0.45", "from_the_nearest_atom_with_the_most_spin_Å": 2.68, "neighbours": "4 Al at 1.86 to 2.00 Å", "spin_on_each_atom": {"HSE06": 0.036, "DD-PBE0": 0.032, "r²SCAN": 0.042, "PBEsol": 0.05}, "spin_in_its_sphere_in_HSE06": {"s": 0.001, "p": 0.032}, "isotropic_a_MHz": {"HSE06": -5.63, "DD-PBE0": -6.35, "r²SCAN": -6.97, "PBEsol": -2.98}, "core's_part_of_a_in_HSE06_MHz": 5.25, "axial_b_MHz": {"HSE06": -6.61, "DD-PBE0": -6.08, "r²SCAN": -7.55, "PBEsol": -8.27}, "principal_values_in_HSE06_MHz": [-18.9, 1.0, 0.94], "axis_of_b_in_HSE06": "-0.20 0.96 0.21", "quadrupole_coupling_eQVzz/h_MHz": {"HSE06": 2.11, "DD-PBE0": 2.17, "r²SCAN": 1.93, "PBEsol": 1.78}, "η_in_HSE06": 0.61}], "agreement_between_methods": {"about": "Each is against HSE06. The overlap is 1 − Σ|s − s′|/Σ(|s| + |s′|) over all atoms, and is 1 where their spins are the same. The counts and the mean are over the shells above that have a principal value of 5 MHz or more in HSE06, and the mean is of the changes' sizes, in the principal value whose axis lies nearest to that of HSE06's largest.", "DD-PBE0": {"overlap_of_the_atoms'_spins": 0.97, "shells_with_the_same_sign_of_a": "8 of 8", "same_strongest_shell": true, "mean_change_in_the_largest_principal_value_percent": 3}, "r²SCAN": {"overlap_of_the_atoms'_spins": 0.94, "shells_with_the_same_sign_of_a": "8 of 8", "same_strongest_shell": true, "mean_change_in_the_largest_principal_value_percent": 11}, "PBEsol": {"overlap_of_the_atoms'_spins": 0.85, "shells_with_the_same_sign_of_a": "8 of 8", "same_strongest_shell": true, "mean_change_in_the_largest_principal_value_percent": 21}}, "host_crystal": {"space_group": "R-3c", "primitive_cell_Å": ["-4.7596 0.0000 0.0000", "2.3798 -4.1219 0.0000", "-2.3798 1.3740 4.3321"], "supercell_matrix": [[-2, -3, -1], [0, 2, -1], [3, 0, -1]], "nearest_image_Å": 12.7}, "run_times": ["a rough start in PBEsol or PBEsol+U, an HSE06 relaxation, and the couplings in HSE06 and then in the three other methods, in VASP (191 atoms): 4,814 s on 16 vCPUs (AMD EPYC)."]}